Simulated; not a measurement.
{"formula": "Hg2Cd2ZnTe5", "space_group": "I-4m2", "property": "Pockels effect", "method": {"name": "r²SCAN perturbation theory for χ⁽²⁾, the Raman tensors and the Born charges, and r²SCAN+rVV10 finite displacements for the vibrations at Γ, in a clamped cell at 0 K and at low optical frequency", "program": "The DFT code, with our own scripts for combining those by Veithen, Gonze and Ghosez's formula", "known_error": "The error of these figures isn't known, since our tests against measurement counted no such run."}, "notes": ["If spin–orbit coupling, which this response leaves out, makes the real gap narrower than r²SCAN's is without it, the electrons' response is probably larger, and if it closes or inverts the gap these values don't hold.", "The remaining notes are on the crystal's structure and ground state.", "The ground state's two gaps alone don't show whether spin–orbit coupling has inverted the bands.", "With spin–orbit coupling a gap in r²SCAN+rVV10 is usually too narrow, unless the bands are inverted, so it needn't be nearer the real one than the gap without."], "caution": "Some of these results are doubtful; see the notes after them.", "structure": {"cell": {"a": 4.536, "c": 32.356}, "sites": [["Hg", "4e", 0, 0, 0.1985], ["Cd", "4e", 0, 0, 0.4046], ["Zn", "2a", 0, 0, 0], ["Te", "2c", 0, 0.5, 0.25], ["Te", "4f", 0, 0.5, 0.0438], ["Te", "4f", 0, 0.5, 0.6467]], "relaxed_in": "r²SCAN+rVV10", "starting_structure": "a calculated one, made by putting other elements into a structure from the Materials Project or the Crystallography Open Database and relaxing it with the learned potential PET-OMat"}, "values": {"largest_r_pm_per_V": null, "largest_n3r_pm_per_V": null, "largest_n3r_over_the_permittivity_along_the_field_pm_per_V": null}, "ground_state": {"method": "r²SCAN+rVV10", "program": "dft", "energy_above_hull_meV_per_atom": 11, "magnetic_order": "none"}, "notes_on_the_results": {"notes": ["This run failed a check, so its figures are only in these notes, as calculated, and aren't given as values. In r²SCAN+rVV10 the least direct gap is only 0.46 eV, under our limit of 0.7 eV, below which a response of third order depends strongly on the gap, and may not be converged.", "The electrons' response keeps r²SCAN's own gap, which is about 0.5 eV on its k-mesh, though a mesh can miss the band edges. The cell is clamped, as above its acoustic resonances, so the part that a piezoelectric strain adds is left out.", "r in pm/V, with its electrons' and its ions' parts in brackets, and x, y and z along a, b and c: r₅₁ = +10.4 (+8.95, +1.46), r₁₃ = +9.25 (+8.53, +0.72), and symmetry gives the rest.", "The largest coefficient for any polarisation of the light and direction of the field is 11.6 pm/V, for light polarised at θ = 52° from z and φ = 0° from x, and a field at θ = 60° from z and φ = 0° from x. The clamped permittivity along that field is 14.9.", "Of that coefficient, taken as positive, the electrons give +10.2 pm/V and the ions +1.45. The ions' largest parts come from the vibrations at 22 cm⁻¹ (+0.74 pm/V, with its kinetic energy 39% on Hg, 36% on Te and 21% on Cd) and 115 cm⁻¹ (+0.56 pm/V, with 68% on Te and 31% on Hg).", "The electrons' refractive index n at low frequency is 3.180 for light polarised across c and 3.103 along it. A field E changes the refractive index n by −n³rE/2.", "The product n³r reaches 364 pm/V, for about the same light and field as r.", "The ratio of n³r to the clamped permittivity along the field reaches 24.8 pm/V, for light polarised at θ = 57° from z and φ = 0° from x, and a field at θ = 48° from z and φ = 0° from x. There n is 3.157, the clamped permittivity is 14.5, and r is 11.4 pm/V, of which the electrons give +10.1 pm/V and the ions +1.33. The ions' largest parts come from the vibrations at 22 cm⁻¹ (+0.60 pm/V, with its kinetic energy 39% on Hg, 36% on Te and 21% on Cd) and 115 cm⁻¹ (+0.45 pm/V, with 68% on Te and 31% on Hg).", "The remaining notes are on the crystal's structure and ground state.", "In r²SCAN+rVV10, a gap as narrow as this crystal's is often half the real one, or less."]}, "run_times": {"this_property": ["r²SCAN DFPT Raman tensors and χ⁽²⁾ with their ground state (10 atoms, 25 k-points, 200-point k-mesh for the density and further k-points of its own for the field's response): 18 min on 16 vCPUs (AMD EPYC).", "r²SCAN+rVV10 finite-difference Γ-point phonons with their ground state (10 atoms, 128 k-points): 2.4 min on 16 vCPUs (AMD EPYC).", "r²SCAN DFPT permittivity and Born charges with their ground state (10 atoms, 128 k-points, further k-points of its own for the field's response): 52 s on 16 vCPUs (AMD EPYC).", "Together these used 5.7 vCPU-hours."]}}